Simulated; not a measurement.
{"reaction": "SiH3(NC4H8) → SiH3 + NC4H8", "what": "Loss of NC4H8 from (pyrrolidino)silane as a radical, in the gas", "ligands": {"NC4H8": "pyrrolidino"}, "about": "Each species is calculated as one uncharged molecule in vacuum, in its lowest form found, whatever its form in a real solid, liquid or vapour. Molecules are chosen to fill series, and some have never been made.", "series": ["Loss of X from SiH3X as a radical, in the gas", "Loss of NC4H8 from Si(NC4H8)Z3 as a radical, in the gas"], "method": {"program": "The DFT code, in Gaussian basis sets, with all electrons and scalar relativity (X2C).", "structures": "Shapes, conformers and spins were searched with the learned potential OrbMol-v2. The lowest few of each spin were then relaxed in PBE0-D3(BJ), which also gave the harmonic vibrations. That used x2c-TZVPPall on C and H, and the energies' basis on other atoms.", "energies": "Single points on those structures, each with a search for lower electronic states, in x2c-TZVPPall (quadruple zeta from K on) with added diffuse functions, and with no counterpoise correction. Open shells are unrestricted, and so is a singlet where that lowers it. Each species has the spin that is lowest in ωB97M-V, which is the main method. ωB97M(2) is a double hybrid.", "CCSD(T)": "On restricted Hartree–Fock orbitals, in x2c-TZVPPall, plus MP2's change on going to x2c-QZVPPall with added diffuse functions. Hf to Hg instead have cc-pwCVTZ-PP and cc-pwCVQZ-PP, with core potentials. The valence is correlated, with any shells just under it, and the rest is frozen. It isn't extrapolated to a complete basis.", "thermal_terms": "An ideal gas at 1 bar, of rigid rotors with PBE0-D3(BJ)'s unscaled harmonic vibrations. The entropy of modes under about 100 cm⁻¹ is damped by Grimme's formula. Only one conformer counts, so entropies and free energies of floppy molecules are rough. All the methods share these terms, and the spin–orbit shift.", "charges_and_bond_orders": "Intrinsic charges and spin populations come from the DFT code's own form of intrinsic atomic orbitals, and bond orders are Wiberg–Mayer indices in similar orbitals.", "spin_orbit_coupling": "Only degenerate radicals' first-order lowering is counted, from their PBE0 orbitals, or for a free atom from the DFT code's built-in PBE atom."}, "check_against_measurements": "This reaction counts as unchecked, as the check had too few cases like it. On 36 measured main-group bond enthalpies (nearly all to H, halogens or alkyls, and none of them to Ga or In), ωB97M-V is off by a mean of 10 kJ/mol (3.1%), and passes the marks that were set beforehand.", "check_of_the_search": "Of 139 random reactions that were searched again, with 2.5 times the effort and other random starts, 0 of 263 species and 2 of 32 saddles came out over 4 kJ/mol lower. The largest fall in a barrier was 41 kJ/mol (13%). The reaction enthalpies moved by a mean of 0.1 kJ/mol (0.04%). That leaves out 1 whose repeat hadn't ended.", "products_less_reactants": {"enthalpy_at_298_K_kJ_per_mol": {"ωB97M-V": 371.7, "PBE0-D3(BJ)": 347.6, "r²SCAN-D4": 331.6, "ωB97M(2)": 375.2, "CCSD(T)": 369.4}, "agreement": "The 5 values agree on its sign. They span 44 kJ/mol, or 12% of ωB97M-V's.", "its_parts_kJ_per_mol": {"ωB97M-V electronic energy": 389.1, "spin–orbit shift": 0.0, "PBE0-D3(BJ) zero-point energy": -20.9, "heating to 298 K": 3.5}, "PBE0-D3(BJ)_entropy_at_298_K_J_per_mol_K": 164, "ωB97M-V_Gibbs_energy_at_1_bar_kJ_per_mol": {"298 K": 323, "500 K": 288, "700 K": 253}, "D3(BJ)_dispersion's_part_of_PBE0's_value_kJ_per_mol": 9.9}, "the_broken_bond_in_PBE0-D3(BJ)": {"ligand": "NC4H8", "distances_Å": {"Si–N": 1.714}, "bond_order": 0.89, "relaxed_force_constant_N_per_m": 408, "ligand's_intrinsic_charge_e": -0.34, "ligand's_Bader_charge_e": -0.77, "electronic_energy_to_part_the_unrelaxed_fragments_kJ_per_mol": 383, "their_relaxation_afterwards_kJ_per_mol": {"the rest": -2, "the ligand": -17}}, "ceilings_on_the_rate": {"method": "A rough ceiling, as no path was searched: the equilibrium constant, times the rate at which the two products would rejoin if every collision of hard spheres 5 Å across did so, and at most kT/h. A barrier to rejoining, a change of spin or the need to line up makes the real rate lower, perhaps by powers of ten. It's the forward rate alone, in the high-pressure limit, so a small molecule at a reactor's pressure can be far slower, and a surface far faster. The rates aren't checked against measurements, and an error of 10 kJ/mol changes one 8-fold at 300 °C. The methods share their entropies, whose error can be tenfold too, and isn't in the spread.", "200 °C": {"log10_of_the_rate_per_s": {"ωB97M-V": -22.4, "PBE0-D3(BJ)": -19.7, "r²SCAN-D4": -18.0, "ωB97M(2)": -22.8, "CCSD(T)": -22.1}, "spread_across_methods_in_powers_of_ten": 4.8, "in_ωB97M-V": {"set_by": "the products' parting", "ΔH_kJ_per_mol": 372, "log10_of_the_prefactor_of_exp(−ΔH/RT)_per_s": 18.6}}, "300 °C": {"log10_of_the_rate_per_s": {"ωB97M-V": -15.2, "PBE0-D3(BJ)": -13.0, "r²SCAN-D4": -11.5, "ωB97M(2)": -15.5, "CCSD(T)": -15.0}, "spread_across_methods_in_powers_of_ten": 4.0, "in_ωB97M-V": {"set_by": "the products' parting", "ΔH_kJ_per_mol": 371, "log10_of_the_prefactor_of_exp(−ΔH/RT)_per_s": 18.6}}, "400 °C": {"log10_of_the_rate_per_s": {"ωB97M-V": -10.1, "PBE0-D3(BJ)": -8.3, "r²SCAN-D4": -7.0, "ωB97M(2)": -10.4, "CCSD(T)": -10.0}, "spread_across_methods_in_powers_of_ten": 3.4, "in_ωB97M-V": {"set_by": "the products' parting", "ΔH_kJ_per_mol": 370, "log10_of_the_prefactor_of_exp(−ΔH/RT)_per_s": 18.6}}}, "species": [{"species": "SiH3(NC4H8)", "name": "(pyrrolidino)silane", "formula": "C4H11NSi", "spin": "singlet", "starts_relaxed": {"by the learned potential": 16, "by DFT, until clearly higher": 2}, "in_PBE0-D3(BJ)": {"bonds_to_the_centre": [{"ligand": "H", "count": 1, "distances_Å": {"Si–H": 1.496}, "bond_order": 0.89, "relaxed_force_constant_N_per_m": 265, "ligand's_intrinsic_charge_e": -0.17}, {"ligand": "H", "count": 2, "distances_Å": {"Si–H": 1.486}, "bond_order": 0.95, "relaxed_force_constant_N_per_m": 281, "ligand's_intrinsic_charge_e": -0.14}, {"ligand": "NC4H8", "count": 1, "distances_Å": {"Si–N": 1.714}, "bond_order": 0.89, "relaxed_force_constant_N_per_m": 408, "ligand's_intrinsic_charge_e": -0.34}], "angles_degrees": {"H–Si–H": [107, 111], "H–Si–N": [108, 115]}, "centre's_charge_e": {"intrinsic": 0.78, "Bader": 2.82}, "dipole_moment_D": 1.23, "highest_filled_level_eV": -6.4, "orbital_gap_eV": 6.17, "zero_point_energy_kJ_per_mol": 378.9, "entropy_at_298_K_J_per_mol_K": 353, "strongest_harmonic_infrared_bands_[cm⁻¹,km/mol]": [[959, 273], [1121, 106], [2154, 180], [2218, 214], [2958, 157]], "atoms_Å": "Si 0.000 0.000 0.000; H -0.038 -0.888 -1.203; H -1.225 0.840 -0.027; H 1.224 0.836 -0.102; C 0.877 -1.707 3.514; C -0.664 -1.697 3.563; C -1.097 -1.474 2.110; N 0.045 -0.818 1.505; C 1.220 -1.478 2.037; H 1.284 -0.901 4.125; H 1.301 -2.642 3.882; H -1.020 -0.881 4.191; H -1.075 -2.623 3.965; H -1.993 -0.857 2.020; H -1.310 -2.442 1.630; H 1.402 -2.445 1.541; H 2.111 -0.863 1.894"}}, {"species": "SiH3", "name": "silyl radical", "formula": "H3Si", "spin": "doublet", "⟨S²⟩_in_ωB97M-V": 0.751, "starts_relaxed": {"by the learned potential": 16, "by DFT, until clearly higher": 3}, "in_PBE0-D3(BJ)": {"bonds_to_the_centre": [{"ligand": "H", "count": 3, "distances_Å": {"Si–H": 1.485}, "bond_order": 0.98, "relaxed_force_constant_N_per_m": 282, "ligand's_intrinsic_charge_e": -0.1}], "angles_degrees": {"H–Si–H": [111]}, "centre's_charge_e": {"intrinsic": 0.3, "Bader": 2.0}, "centre's_intrinsic_spin_population": 1.01, "dipole_moment_D": 0.01, "highest_filled_level_eV": -6.4, "orbital_gap_eV": 3.84, "zero_point_energy_kJ_per_mol": 55.4, "entropy_at_298_K_J_per_mol_K": 217, "strongest_harmonic_infrared_bands_[cm⁻¹,km/mol]": [[746, 54], [925, 114], [2195, 7], [2235, 209]], "atoms_Å": "Si 0.000 0.000 0.000; H 1.078 -0.775 -0.666; H 0.330 1.447 0.047; H -0.283 -0.531 1.358"}}, {"species": "NC4H8", "name": "the neutral radical of the pyrrolidino ligand", "formula": "C4H8N", "smiles": "C1CC[N]C1", "spin": "doublet", "⟨S²⟩_in_ωB97M-V": 0.754}], "run_times": ["search over shapes, conformers and spins, with the learned potential OrbMol-v2, 3 runs (4 to 17 atoms): 11 to 29 s each on 4 vCPUs (AMD EPYC).", "PBE0-D3(BJ) relaxations and vibrations, in the DFT code (17 atoms): 77 s on 8 vCPUs (AMD EPYC).", "single points in four functionals, with PBE0's charges and bond orders, in the DFT code (17 atoms): 69 s on 8 vCPUs (AMD EPYC).", "PBE0-D3(BJ) relaxations and vibrations, in the DFT code, 2 runs (4 to 13 atoms): 10 to 39 s each on 4 vCPUs (AMD EPYC).", "single points in four functionals, with PBE0's charges and bond orders, in the DFT code, 2 runs (4 to 13 atoms): 11 to 62 s each on 4 vCPUs (AMD EPYC).", "CCSD(T) in a triple-zeta basis, and MP2 in a quadruple-zeta one, in the DFT code, 2 runs (13 to 17 atoms): 80 to 87 s each on 16 vCPUs (AMD EPYC).", "CCSD(T) in a triple-zeta basis, and MP2 in a quadruple-zeta one, in the DFT code (4 atoms): 4 s on 4 vCPUs (AMD EPYC).", "PBE0-D3(BJ) single points of the two unrelaxed fragments, in the DFT code (13 atoms): 8 s on 4 vCPUs (AMD EPYC)."]}